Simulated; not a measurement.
{"formula": "SrY2Si3O10", "space_group": "P-1", "property": "vacancy", "of": {"defect": "Y vacancy", "site": ["Y", "2i", 0.3609, 0.7458, 0.9927], "charge": 0}, "method": {"name": "r²SCAN supercell, relaxed in a fixed cell", "program": "dft", "known_error": "In 25 pure metals the vacancy's energy was 0.3 eV from the measured one on average and up to 1.1 eV off, and five vacancies other than O's in compounds with a gap were 0.2 to 1.1 eV too low; no alloy or metallic compound was checked, and of magnetic compounds only two oxides, whose O vacancies were 0.3 and 0.9 eV too high."}, "notes": ["Those differ slightly, which adds to the error of any difference between the runs, and can by itself fail a check.", "It is in a supercell of 128 atoms that repeats every 11.7 Å.", "In the compound the chemical potential of Y is at most its element's, and wherever it is lower, the vacancy costs less by as much.", "Only the neutral defect was calculated, though in a crystal with a gap a charged one may cost less.", "An element's sites are numbered in the order in which the structure lists them.", "The remaining notes are on the crystal's structure and ground state.", "The gap in r²SCAN is typically 20 to 30% too narrow, by our tests."], "caution": "Some of these results are doubtful; see the notes after them.", "structure": {"cell": {"a": 6.763, "b": 6.901, "c": 9.281, "alpha": 72.31, "beta": 86.39, "gamma": 88.05}, "sites": [["Sr", "2i", 0.0977, 0.4057, 0.3179], ["Y", "2i", 0.3406, 0.237, 0.6903], ["Y", "2i", 0.3609, 0.7458, 0.9927], ["Si", "2i", 0.1651, 0.8583, 0.3319], ["Si", "2i", 0.1726, 0.2272, 0.0412], ["Si", "2i", 0.3791, 0.755, 0.6273], ["O", "2i", 0.0303, 0.2781, 0.618], ["O", "2i", 0.0329, 0.7088, 0.0371], ["O", "2i", 0.1153, 0.0855, 0.2195], ["O", "2i", 0.2397, 0.8859, 0.4883], ["O", "2i", 0.2698, 0.5445, 0.7169], ["O", "2i", 0.3184, 0.3994, 0.0656], ["O", "2i", 0.3226, 0.1029, 0.9546], ["O", "2i", 0.3308, 0.7427, 0.2506], ["O", "2i", 0.3862, 0.8945, 0.7404], ["O", "2i", 0.4116, 0.2929, 0.4482]], "relaxed_in": "r²SCAN", "starting_structure": "a measured one from the Crystallography Open Database"}, "values": {"formation_energy_with_its_atom_put_in_its_element_eV": 15.12, "the_same_with_no_atom_moved_eV": 17.01, "element_as": "hcp Y (space group P6_3/mmc, ferromagnetic in r²SCAN, unlike the real metal; the moments lower that metal by about 40 meV per Y atom)", "change_of_net_moment_muB": 1.0}, "ground_state": {"method": "r²SCAN", "program": "dft", "energy_above_hull_meV_per_atom": 0, "magnetic_order": "none"}, "notes_on_the_results": {"notes": ["Of the sites that DFT relaxed, the cheapest is Y2.", "Relaxing moves the nearest atoms: 7 O by between 0.23 Å inwards and 0.33 Å outwards. That counts only the distance from the site, and the whole move is up to 1.14 Å. The distances that shorten by 0.4 Å or more, to under 3.6 Å, are 1 O–O from 2.79 to 1.48 Å, 1 O–Si from 3.41 to 2.77 Å, 1 O–Si from 4.11 to 2.87 Å, 1 O–O from 4.15 to 3.42 Å, 1 O–O from 4.77 to 3.50 Å and 1 O–O from 4.60 to 3.58 Å.", "The crystal's gap in r²SCAN is 5.75 eV, and the vacancy leaves 1.0 electrons in it, about 0.3 eV above the valence band, and 1.0 empty states in it, about 0.4 eV above the valence band, and 2.0 empty states in it, about 4.2 eV above the valence band.", "Many real oxides, nitrides and halides trap a hole on one or two anions beside a cation's vacancy, and a functional without exact exchange tends to spread it. So such a vacancy's empty levels may lie much deeper in the gap, and nothing here shows that it is a shallow acceptor.", "A learned potential (PET-OMat) gave DFT its first guesses, and found no other low minimum by pushing the atoms around this vacancy. 16 further starting structures for DFT had a new bond between two of the vacancy's anions, or one anion moved into the empty site. One of the first kind gave the lowest form. The potential also relaxed nearby atoms of other elements into the empty site. Only its lowest result was a further starting structure for DFT, with one Sr moved in from 4.7 Å away, though the nearest Sr lies at 3.6 Å. That gave no clearly lower form. No run began with a new bond between the anions around the site that the Sr left, which might lower the form with the moved Sr. Also relaxed: Y2 from a starting structure with another element's atom in the empty site, 0.17 eV higher (its largest move is Sr's 4.68 Å and its shortest new contact is O–O at 2.38 Å); Y1 from a starting structure with an anion in the empty site, 0.29 eV higher (its largest move is O's 1.09 Å and its shortest new contact is O–O at 1.47 Å); Y1 from a starting structure with an anion in the empty site, 0.38 eV higher (its largest move is O's 1.90 Å, its shortest new contact is O–O at 1.36 Å and its highest filled level lies about 0.5 eV above the valence band); Y2 from a starting structure with an anion in the empty site, 0.40 eV higher; Y2 from its first guess, 0.43 eV higher; Y1 from its first guess, 0.71 eV higher; Y2 from a starting structure with bonded anions, 1.01 eV higher; Y1 from a starting structure with bonded anions, 1.07 eV higher; Y2 from a starting structure with an anion in the empty site, 1.11 eV higher; Y1 from a starting structure with an anion in the empty site, 1.16 eV higher; Y1 from a starting structure with bonded anions, 1.40 eV higher; Y1 from a starting structure with an anion in the empty site, 1.93 eV higher; and 2 more."]}, "run_times": {"this_property": ["The learned potential PET-OMat, relaxations of a supercell with a vacancy (127 atoms, 2 defect positions): 4.0 min on 16 vCPUs (Intel Xeon).", "r²SCAN relaxation in a fixed cell, 41 runs (4 k-points): from 23 s (127 atoms, 6 steps) to 6.4 min (127 atoms, spin-polarised, 16 steps) on 16 vCPUs, summing to 1.8 h.", "r²SCAN single point, 53 runs: from 12 s (32 atoms, 48 k-points) to 4.5 min (127 atoms, 12 k-points, spin-polarised) on 16 vCPUs, summing to 72 min.", "r²SCAN single point (32 atoms, 16 k-points): 20 s on 4 vCPUs (Intel Xeon).", "r²SCAN relaxation in a fixed cell, 2 runs (127 atoms, 4 k-points): 2.1 min (6 steps) and 7.1 min (spin-polarised, 16 steps) on 16 vCPUs (Intel Xeon).", "r²SCAN single point, 4 runs (127 atoms, 4 k-points, spin-polarised): 5.1 to 7.2 min each on 4 vCPUs (Intel Xeon), summing to 24 min.", "r²SCAN single point, 2 runs (127 atoms, 4 k-points, spin-polarised): 4.5 to 6.3 min each on 16 vCPUs (Intel Xeon).", "Together these used 56 vCPU-hours.", "Its runs, timed or not, include those on the perfect crystal, but not any shared ones behind its element's energy.", "Besides those, the learned potential PET-OMat, relaxations with an atom of another element moved into the empty site: 32 min on 16 vCPUs (AMD EPYC), for 64 vacancies at once."]}}